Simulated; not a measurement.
{"formula": "Sc6Sn2Sb", "space_group": "P-62m", "property": "electric field gradients and quadrupole couplings", "method": {"name": "r²SCAN", "program": "dft", "known_error": "In our tests on 74 crystals, none a known magnet or with a U, 83 quadrupole couplings lay typically 10% from the measured ones, but small ones can be far off, and in four salts with nearly degenerate d orbitals Fe's Mössbauer splittings were mostly 1.6 to 3 times too large."}, "notes": ["The gradients are for atoms at rest. Vzz is the tensor's principal value of largest size. A coupling is the size of eQVzz/h, for the isotope's tabulated quadrupole moment Q (Stone, IAEA, INDC(NDS)-0833, 2021). A site's number counts its element's sites in the structure's order.", "Spin–orbit coupling is left out, which can move the gradients at and beside Sn and Sb. In our tests it moved some heavy elements' by next to nothing, and Bi's in Bi₂Se₃ by over half.", "The gradients are those of the magnetic state, whose order, uneven filling of the orbitals or slight distortion can give a site a gradient or an asymmetry that the structure's symmetry forbids. Where it makes a site's atoms differ, the largest is given. An NQR line leaves out the hyperfine field of that order, which would split it.", "The remaining notes are on the crystal's structure and ground state.", "r²SCAN can give a metal moments that are too large, or that the real one lacks, and can choose the wrong order."], "caution": "Some of these results are doubtful; see the notes after them.", "structure": {"cell": {"a": 7.717, "c": 4.169}, "sites": [["Sc", "3f", 0.2573, 0, 0], ["Sc", "3g", 0.5911, 0, 0.5], ["Sn", "2c", "1/3", "2/3", 0], ["Sb", "1b", 0, 0, 0.5]], "relaxed_in": "r²SCAN", "starting_structure": "a calculated one from the Alexandria database"}, "values": {"sites": {"Sc1": {"Vzz_1e21_V_per_m2": 1.48, "asymmetry": 0.68, "isotope": "45Sc", "quadrupole_coupling_size_MHz": 7.87, "highest_NQR_line_MHz": 1.6}, "Sc2": {"Vzz_1e21_V_per_m2": -0.9, "asymmetry": 0.15, "isotope": "45Sc", "quadrupole_coupling_size_MHz": 4.79, "highest_NQR_line_MHz": 1.02}, "Sn": {"Vzz_1e21_V_per_m2": 6.16, "asymmetry": 0.0}, "Sb": {"Vzz_1e21_V_per_m2": -10.2, "asymmetry": 0.0, "Vzz_axis": "along c", "isotope": "121Sb", "quadrupole_coupling_size_MHz": 134, "highest_NQR_line_MHz": 40.1}}}, "ground_state": {"method": "r²SCAN", "program": "dft", "energy_above_hull_meV_per_atom": 58, "magnetic_order": "ferromagnetic", "kind_of_order_is_decided_in_this_method": false}, "notes_on_the_results": {"notes": ["By Löwdin's projections, Sb's p orbital along the axis of Vzz holds 1.37 electrons, and the two across it 1.36 each on average. These counts move charge from anions to cations, so they compare only between sites with like neighbours, and to about 0.03 electron. In our tests an imbalance of under 0.2 electron followed the gradient poorly.", "At Sc1, Sc2 and Sn, a coarser mesh of k-points may change the gradient by up to a quarter, or by 0.04 × 10²¹ V/m² where it is small.", "The remaining notes are on the crystal's structure and ground state.", "The magnetic order is undecided, since the lowest states are too close to rank with confidence."]}, "run_times": {"this_property": ["r²SCAN single point with electric field gradients, 2 runs (9 atoms, spin-polarised): 80 s (1,215 k-points) and 2.6 min (2,420 k-points) on 16 vCPUs (AMD EPYC).", "r²SCAN single point (9 atoms, 576 k-points, spin-polarised): 3.0 min on 4 vCPUs (AMD EPYC).", "Together these used 75 vCPU-minutes."]}}